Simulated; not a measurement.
{"formula": "AgGaS2", "space_group": "I-42d", "property": "the electronic and static permittivities, Born charges and optical vibrations at Γ", "method": {"name": "the dielectric response, starting from the crystal as relaxed in HSE06", "program": "our DFT code", "run_in": "HSE06", "as_run": ["Our DFT code calculated the response to a field and the vibrations at Γ by perturbation theory in HSE06, for the relaxed crystal. The force constants come from a coarser k-mesh than usual, and are corrected by the change that r²SCAN shows between the two."], "by_quantity": ["birefringence: HSE06, of the electrons alone, at long wavelengths; in size", "refractive index: HSE06, of the electrons alone, at long wavelengths"], "in_general": "Perturbation theory gives the electronic permittivity and, except in most magnets, the Born charges. Where it can't take the ground state's functional, another stands in. Harmonic vibrations give the ions' part. Against measurements, r²SCAN's electronic permittivity was typically 5% off (HSE06's 2%), at worst 31% high or 66% low, and the top frequency 3%. Across 120 crystals, r²SCAN's static permittivity was typically 4% off below 20, and 21% above. Our DFT code gives the electrons' response and force constants. A repeat uses VASP. Our own scripts take slopes where runs give only forces or Berry phases, impose symmetry and sum rules, find the modes, and apply Gonze and Lee's formulas."}, "notes": ["Our DFT code calculated the response to a field and the vibrations at Γ by perturbation theory in HSE06, for the relaxed crystal. The force constants come from a coarser k-mesh than usual, and are corrected by the change that r²SCAN shows between the two."], "values": {"electronic_permittivity": 5.71, "static_permittivity": 8.6, "refractive_index": 2.389, "birefringence": 0.048, "lowest_optical_vibration_at_Γ_in_cm⁻¹": 41, "highest_vibration_at_Γ_without_the_longitudinal_shift_in_cm⁻¹": 361, "highest_vibration_at_Γ_with_the_longitudinal_shift_in_cm⁻¹": 394}, "structure": {"cell": {"a": 5.77, "c": 10.461}, "sites": [["Ag", "4a", 0, 0, 0], ["Ga", "4b", 0, 0, 0.5], ["S", "8d", 0.2908, 0.25, 0.125]], "relaxed_in": "HSE06", "starting_structure": "a measured one from the Crystallography Open Database"}, "notes_on_the_results": {"notes": ["Electronic permittivity ε∞, with the ions held: 5.78 in the plane of a and b and 5.55 along c, with a mean of 5.71. Well below the gap and above the vibrations, the mean gives a refractive index of 2.389, and the birefringence is 0.048, with the lower index for a field along c.", "Born charges in e, as means over directions: Ag +1.10, Ga +2.79, S −1.95 (principal values −2.76, −1.75 and −1.34).", "Static permittivity, with the ions free and the cell held: 8.55 in the plane of a and b and 8.65 along c, with a mean of 8.59. Of the 2.88 that the ions add to the mean, 0.94 comes from the vibration at 315 cm⁻¹ (kinetic energy 59% S and 41% Ga), 0.70 from that at 204 cm⁻¹ (81% S and 14% Ga) and 0.34 from that at 214 cm⁻¹ (86% S and 12% Ag). The lowest vibration that adds 0.1 or more is at 96 cm⁻¹ (45% Ag, 41% Ga and 14% S), and adds 0.15. The polar vibrations' mean frequency, weighted by what each adds and taken over inverse squares, is 216 cm⁻¹. That leaves out those under 96 cm⁻¹, which together add only 0.01.", "Optical vibrations at Γ, without the longitudinal shift, in cm⁻¹: 41* (×2), 58, 66*, 96* (×2), 158* (×2), 192, 204*, 214* (×2), 238, 288, 315* (×2), 327, 358*, 360* (×2), 361. Those marked * are infrared-active. The lowest one's kinetic energy is 83% Ag and 12% S, and the highest one's 100% S. With the field that a long polar wave brings, the highest frequency in any direction is 394 cm⁻¹, and that vibration's kinetic energy is 76% S and 24% Ga."]}, "run_times": {"this_calculation": ["Our DFT code, HSE06 DFPT Γ-point phonons with their ground state (8 atoms, 32 k-points): 7.3 min on 16 vCPUs (Intel Xeon).", "Our DFT code, r²SCAN DFPT Γ-point phonons with their ground state (8 atoms, 32 k-points): 5.2 min on 4 vCPUs (Intel Xeon).", "Our DFT code, r²SCAN DFPT Γ-point phonons with their ground state (8 atoms, 5×5×5 k-mesh): 3.8 min on 16 vCPUs (Intel Xeon).", "Our DFT code, HSE06 single point (8 atoms, 3×3×3 k-mesh): 13 s on 16 vCPUs (Intel Xeon).", "Our DFT code, HSE06 DFPT permittivity and Born charges with their ground state (8 atoms, 3×3×3 k-mesh, 4×4×4 k-mesh for the field's response in a reduced basis, 2×2×2 k-mesh for the exact exchange in that response): 5.8 min on 16 vCPUs (Intel Xeon).", "Together these used 4.9 vCPU-hours."]}}